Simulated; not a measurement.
{"formula": "Y4TiCo5", "space_group": "P4/mmm", "property": "plasma frequency and Fermi velocity", "method": {"name": "r²SCAN", "program": "The DFT code and BoltzTraP2 26.3.1", "known_error": "In our tests on 28 metals, its plasma frequencies missed the measured ones by 13% in the median and were mostly too high, most of all in the magnets Fe and FeSn, at 1.7 and 2.6 times the measured."}, "notes": ["BoltzTraP2 interpolated the bands from 304 irreducible k-points. The sums over the Fermi surface are at 300 K, without spin–orbit coupling. The plasma frequency is Drude's, unscreened. All electrons are taken to have one mean free path λ, which isn't calculated. Correlations that make electrons heavier are left out.", "These are the figures of the magnetic order that is given, and can change much with that order.", "The remaining notes are on the crystal's structure and ground state.", "r²SCAN puts the magnetic metals Cr, Fe and Co too low in energy beside many of their compounds, so one that has been made can seem unstable, most of all where that element is among its competing phases.", "r²SCAN can give a metal moments that are too large, or that the real one lacks, and can choose the wrong order."], "values": {"plasma_frequency_eV": 4.08, "rms_fermi_velocity_1e5_m_per_s": 4.94, "resistivity_times_mean_free_path_1e-16_ohm_m2": 15.3, "lowest_plasma_frequency_eV": 3.41, "highest_plasma_frequency_eV": 4.38, "resistivity_times_mean_free_path_along_best_axis_1e-16_ohm_m2": 13.4, "resistivity_times_mean_free_path_along_worst_axis_1e-16_ohm_m2": 21.5, "spin_polarisation_of_current_percent": 23}, "structure": {"cell": {"a": 3.29, "c": 16.686}, "sites": [["Y", "2g", 0, 0, 0.1919], ["Y", "2g", 0, 0, 0.3971], ["Ti", "1a", 0, 0, 0], ["Co", "1d", 0.5, 0.5, 0.5], ["Co", "2h", 0.5, 0.5, 0.0798], ["Co", "2h", 0.5, 0.5, 0.2931]], "relaxed_in": "r²SCAN", "starting_structure": "a guess, made by putting other elements into a known structure and scaling its cell"}, "ground_state": {"method": "r²SCAN", "program": "dft", "energy_above_hull_meV_per_atom": 71, "magnetic_order": "ferrimagnetic"}, "notes_on_the_results": {"notes": ["The plasma frequency is 4.38 eV in the ab plane and 3.41 along c, with a root mean square of 4.08.", "The resistivity times λ is 13.4 × 10⁻¹⁶ Ω m² in the ab plane and 21.5 along c, with a harmonic mean of 15.3.", "The mean plasma frequency is 3.20 eV for the majority spin and 2.53 eV for the minority spin, which add in squares. In these sums the two spins have 0.29 and 0.19 states per eV and atom, with root-mean-square velocities of 4.98 and 4.87 × 10⁵ m/s. With one relaxation time, the current's spin polarisation is 23%, in favour of the majority spin."]}, "run_times": {"this_property": ["r²SCAN single point with band energies, 5 runs (10 atoms, 484 k-points, spin-polarised): from 13 s (bands at 56 k-points) to 34 s (bands at 320 k-points) on 16 vCPUs (AMD EPYC), summing to 1.9 min.", "BoltzTraP2, band interpolation and Boltzmann transport, 3 runs (10 atoms, 16 bands): from 9 s (56 irreducible k-points) to 10 s (304 irreducible k-points) on 4 vCPUs (AMD EPYC), summing to 29 s.", "Together these used 33 vCPU-minutes."]}}